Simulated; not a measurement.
{"formula": "PdAuF6", "space_group": "P-1", "property": "lattice thermal conductivity", "of": {"temperature_K": 300}, "method": {"name": "the phonons' Boltzmann equation with three-phonon, four-phonon and isotope scattering but none by spins, and wave-like tunnelling between branches, on forces from r²SCAN+rVV10", "program": "The DFT code, phono3py 4.13 and FourPhonon 1.3, with our own scripts for the force constants", "known_error": "In our test of r²SCAN+rVV10 near 300 K on 14 crystals of layers or chains, and none of molecules, it was typically a factor of 1.4 from the measured value, and mostly too high. None of those was a metal or a magnet, or held hydrogen."}, "notes": ["The crystal is taken as perfectly ordered, and any mixing of its elements on one kind of site, as in a solid solution, would usually lower the conductivity, and greatly if their masses differ widely.", "The conductivity is a mean over directions, for the perfect lattice as it is at 0 K, whether or not that survives to this temperature.", "The force constants were fitted to the forces in 86 randomly displaced supercells, with Born charges found by perturbation theory with PBEsol+U, on the crystal as relaxed in that, with a U of 2.5 eV on Au.", "Across weak bonds the value is the least sure: in three layered crystals, other random supercells moved it by 11 to 24%, and the ratio of the best direction to the worst by up to 37%.", "The forces are those of the antiferromagnetic state that was calculated, at 0 K. Heat that the spins carry is left out, and so is their scattering of phonons. That scattering would lower the lattice's part, above all where the spins are disordered. In our test at 300 K, MnF₂, MnO and MnTe, and NiO and Fe₂O₃ with a U, came out at 0.7 to 1.4 times their measured conductivities, but Cr₂O₃ at 3.4 times.", "The strongest bonds set the cubic forces' share, which says little of a loosely held atom.", "The carriers' medians are weighted by the heat that each mode carries, and that of the free path needn't be the product of the other two. These medians follow whichever modes still carry the heat, so more scattering can raise them.", "The carriers' speed along a direction is only its part that way, and the figures that name no direction are of the mean.", "Branches are counted from the lowest at each wavevector.", "The phonons' mesh has 1,331 wavevectors, and a listed mode's share of the heat is that of all its equivalent wavevectors together. The modes nearest Γ also stand for the longer waves that the mesh misses, so their shares, and those of the lowest frequencies, depend on the mesh. The four-phonon rates are sampled at random, so the lifetime and share of a mode that is scattered mostly that way can be far off.", "Tunnelling between branches is in the conductivity, and is left out of the shares of the heat and of the medians.", "An element's sites are numbered in the order in which the structure lists them.", "The heat capacity and the diffusivity too are the vibrations' alone.", "Wavevectors q are in the reciprocal axes of the conventional cell.", "The values leave out spin–orbit coupling.", "The remaining notes are on the crystal's structure and ground state.", "Without a U, the gap in r²SCAN+rVV10 of a compound with moments on an open d shell can be several times too narrow.", "With spin–orbit coupling a gap in r²SCAN+rVV10 is usually too narrow, so it needn't be nearer the real one than the gap without.", "r²SCAN+rVV10 can choose the wrong magnetic order, or give one to a crystal that really has none."], "caution": "Some of these results are doubtful; see the notes after them.", "values": {"conductivity_W_per_m_K": 3.1, "conductivity_by_axis_W_per_m_K": {"a": 2.4, "b": 2.2, "c": 3.9}, "principal_conductivities_W_per_m_K": [1.6, 3.9, 3.9], "isotopically_pure_conductivity_W_per_m_K": 3.1, "conductivity_in_100_nm_grains_W_per_m_K": 2.7, "conductivity_by_axis_within_one_100_nm_grain_W_per_m_K": {"a": 2.1, "b": 1.9, "c": 3.4}, "frequency_below_which_heat_is_carried_in_100_nm_grains_cm-1": {"50%": 53, "90%": 283}, "percent_of_heat_by_the_lowest_three_branches_in_100_nm_grains": 71, "lattice_thermal_diffusivity_mm2_per_s": 1.2, "isochoric_heat_capacity_MJ_per_m3_K": 2.64, "heat_carriers": {"median_free_path_nm": 11, "median_speed_km_per_s": 2.1, "median_lifetime_ps": 5.1, "percent_of_heat_capacity_that_carries_half_the_heat": 2.6}, "heat_carriers_along_the_best_direction": {"median_speed_km_per_s": 1.7, "median_lifetime_ps": 4.1, "percent_of_heat_capacity_that_carries_half_the_heat": 2.2}, "heat_carriers_along_the_worst_direction": {"median_speed_km_per_s": 1.3, "median_lifetime_ps": 5.3, "percent_of_heat_capacity_that_carries_half_the_heat": 0.91}, "frequency_below_which_heat_is_carried_cm-1": {"50%": 48, "90%": 212}, "percent_of_heat_by_frequency_cm-1": {"0 to 50": 53, "50 to 100": 27, "100 to 150": 8, "150 to 200": 2, "200 to 250": 1, "250 to 300": 2, "300 to 350": 3, "over 350": 5}, "percent_of_heat_by_branch": {"1": 27, "2": 26, "3": 23, "4": 3, "5": 3, "6": 2, "7 to 24": 16}, "modes_that_carry_the_most_heat": [{"branch": 3, "at": "q = (0, 0, 1/11)", "equivalent_wavevectors": 2, "frequency_cm-1": 22, "speed_km_per_s": 3.7, "lifetime_ps": 45, "percent_of_heat": 2.1}, {"branch": 3, "at": "q = (1/11, 0, 0)", "equivalent_wavevectors": 2, "frequency_cm-1": 24, "speed_km_per_s": 3.6, "lifetime_ps": 40, "percent_of_heat": 2.0}, {"branch": 1, "at": "q = (1/11, 1/11, 1/11)", "equivalent_wavevectors": 2, "frequency_cm-1": 13, "speed_km_per_s": 3.2, "lifetime_ps": 31, "percent_of_heat": 1.2}, {"branch": 3, "at": "q = (0, 1/11, 0)", "equivalent_wavevectors": 2, "frequency_cm-1": 24, "speed_km_per_s": 3.3, "lifetime_ps": 22, "percent_of_heat": 1.0}, {"branch": 2, "at": "q = (0, 1/11, 0)", "equivalent_wavevectors": 2, "frequency_cm-1": 15, "speed_km_per_s": 2.2, "lifetime_ps": 42, "percent_of_heat": 0.8}, {"branch": 1, "at": "q = (1/11, 1/11, 0)", "equivalent_wavevectors": 2, "frequency_cm-1": 8, "speed_km_per_s": 1.9, "lifetime_ps": 52, "percent_of_heat": 0.7}, {"branch": 3, "at": "q = (0, 1/11, 1/11)", "equivalent_wavevectors": 2, "frequency_cm-1": 35, "speed_km_per_s": 4.0, "lifetime_ps": 12, "percent_of_heat": 0.7}, {"branch": 1, "at": "q = (1/11, 0, 0)", "equivalent_wavevectors": 2, "frequency_cm-1": 11, "speed_km_per_s": 2.5, "lifetime_ps": 28, "percent_of_heat": 0.7}], "heat_capacity_weighted_anharmonic_linewidth_percent_of_frequency": 3.7, "cubic_forces_at_classical_thermal_displacements_percent_of_harmonic": 19, "four_phonon_percent_of_heat_carrying_phonons_scattering": 17, "tunnelling_percent_of_conductivity": 8}, "structure": {"cell": {"a": 5.068, "b": 4.822, "c": 5.345, "alpha": 72.21, "beta": 70.51, "gamma": 60.14}, "sites": [["Pd", "1a", 0, 0, 0], ["Au", "1h", 0.5, 0.5, 0.5], ["F", "2i", 0.06, 0.7408, 0.7531], ["F", "2i", 0.2462, 0.6061, 0.2179], ["F", "2i", 0.365, 0.0435, 0.7759]], "relaxed_in": "r²SCAN+rVV10", "starting_structure": "a calculated one from the Alexandria database"}, "ground_state": {"method": "r²SCAN+rVV10", "program": "dft", "energy_above_hull_meV_per_atom": 49, "magnetic_order": "antiferromagnetic"}, "notes_on_the_results": {"notes": ["Those differ slightly, which adds to the error of any difference between the runs, and can by itself fail a check.", "The direction of the lowest principal value lies 31° from b.", "The conductivity would be 21% higher without four-phonon scattering, and 2% lower in the relaxation-time approximation.", "Our own correction for the longest sound waves, which phono3py's mesh samples poorly, gives 7% of the conductivity.", "The grains' walls are taken to scatter every phonon. The conductivity in grains includes 0.26 W/(m K) of tunnelling, which was calculated again with the walls' scattering added to the modes' widths. The values by axis within one grain include tunnelling.", "Tunnelling isn't calculated again for the mean values without four-phonon scattering and with one isotope of each element, but is held at 0.25 W/(m K).", "By the fitted force constants, the lowest optical mode at Γ is 96 cm⁻¹, with 100% of its kinetic energy on F (40% on F2 and 35% on F3); and the lowest mode of the waves that double the cell, at q = (1/2, 1/2, 0), is 30 cm⁻¹, with 50% of its kinetic energy on Au, 26% on Pd and 24% on F. Under 40 cm⁻¹ the fit can be off by tens of cm⁻¹, and can hide a weak instability. A mode can be low because its atoms are heavy, so these shares needn't show which atom is held most loosely.", "A separate calculation of its harmonic spectrum, by frozen waves, found no imaginary mode at its own wavevectors.", "The remaining notes are on the crystal's structure and ground state.", "Started from a learned potential's guess instead, DFT relaxes the crystal into another form, with space group P-1 and 13.28 Å³ per atom, which is 7 meV per atom lower, and which the energy above the hull doesn't count."]}, "run_times": {"this_property": ["Drawing of randomly displaced supercells: 2 s on 4 vCPUs (AMD EPYC).", "r²SCAN+rVV10 single point, 84 runs (spin-polarised): from 20 s (64 atoms, 2×2×2 k-mesh) to 2.5 min (80 atoms, 18 k-points) on 16 vCPUs, summing to 74 min.", "r²SCAN+rVV10 single point, 6 runs (spin-polarised): from 2.4 min (48 atoms, 12 k-points) to 14 min (80 atoms, 12 k-points) on 16 vCPUs, summing to 37 min.", "PBEsol+U single point, 4 runs (16 atoms, spin-polarised): from 10 s (24 k-points, light settings) to 24 s (60 k-points) on 4 vCPUs (Intel Xeon), summing to 75 s.", "PBEsol+U single point (16 atoms, 192 k-points, spin-polarised): 14 s on 16 vCPUs (Intel Xeon).", "PBEsol+U search for the lowest filling of the orbitals, 2 runs (16 atoms, 12 k-points, spin-polarised, light settings): 8 to 10 s each on 4 vCPUs (Intel Xeon).", "PBEsol+U relaxation, 2 runs (16 atoms, spin-polarised): 21 s (90 k-points, 9 steps) and 24 s (192 k-points, 2 steps) on 16 vCPUs (Intel Xeon).", "PBEsol+U single point with band energies, 3 runs (16 atoms, 192 k-points, spin-polarised): from 26 s (bands at 60 k-points) to 43 s (bands at 306 k-points) on 16 vCPUs (Intel Xeon), summing to 95 s.", "PBEsol+U DFPT permittivity and Born charges with their ground state (16 atoms, 192 k-points, further k-points of its own for the field's response, spin-polarised): 3.5 min on 16 vCPUs (Intel Xeon).", "phono3py and FourPhonon, phonon Boltzmann transport with three-phonon scattering and randomly sampled four-phonon processes, after a fit of force constants to given forces (8 atoms, 1,331 three-phonon q-points): 8.3 min on 16 vCPUs (AMD EPYC).", "Together these used 34 vCPU-hours."]}}